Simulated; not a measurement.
{"formula": "Ba2LaMoO6", "space_group": "P2_1/c", "property": "refractive index and optical absorption", "method": {"name": "r²SCAN+U by independent particles, moved to HSE06's gap, without excitons, local fields, phonons or spin–orbit coupling", "program": "dft", "known_error": "We have no test on magnets, and in our tests on 54 other crystals with direct gaps over 1.2 eV, it missed the refractive index measured below the gap by 3% on average."}, "notes": ["Those differ slightly, which adds to the error of any difference between the runs, and can by itself fail a check.", "In a magnet one shift for all transitions is crude, and those within an ion's own shell, which colour many such crystals, are missing. r²SCAN+U misplaces the f levels of La, so the transitions from or to them are unreliable.", "The onsets share the error of HSE06's gap. In our one test on a magnet of a 4d or 5d metal HSE06's gap was about 2 eV wider than the measured one, and in 44 magnetic insulators of 3d metals it missed by 0.7 eV on average.", "Coordinates of k are in the reciprocal axes of the conventional cell.", "The remaining notes are on the crystal's structure and ground state.", "The gap in r²SCAN+U may be too narrow, but a U on Mo or W can also open a gap in a crystal that is really a metal.", "r²SCAN+U can choose the wrong magnetic order, or give one to a crystal that really has none.", "A U can give moments to a compound with one d electron that really has none, as it does the metal SrVO₃, and VO₂, whose ions really pair."], "caution": "Some of these results are doubtful; see the notes after them.", "structure": {"cell": {"a": 6.107, "b": 6.054, "c": 10.586, "beta": 125.17}, "sites": [["Ba", "4e", 0.2518, 0.0155, 0.7494], ["La", "2a", 0, 0, 0], ["Mo", "2d", 0.5, 0, 0.5], ["O", "4e", 0.2113, 0.0076, 0.2703], ["O", "4e", 0.2775, 0.7065, 0.032], ["O", "4e", 0.3361, 0.246, 0.5307]], "relaxed_in": "r²SCAN+U (U = 2.7 eV on Mo)", "starting_structure": "a calculated one from the Alexandria database"}, "values": {"refractive_index_at_long_wavelengths": 2.23, "electronic_permittivity": 4.98, "refractive_index_at_589_nm": 1.86, "refractive_index_at_589_nm_by_polarisation": {"perpendicular to the ab plane": 1.65, "along b": 1.94, "along a": 1.96}, "birefringence_at_long_wavelengths": 0.023, "birefringence_at_589_nm": 0.311, "abbe_number": null, "onset_of_direct_absorption_at_1_per_μm_eV": 1.79, "onset_above_band_gap_eV": 0.55, "onset_of_direct_absorption_at_10_per_μm_eV": 1.86, "direct_absorption_at_589_nm_per_μm": 2.7, "efficiency_of_an_ideal_solar_cell_0.5_μm_thick_by_direct_absorption_percent": 11.9}, "ground_state": {"method": "r²SCAN+U", "program": "dft", "energy_above_hull_meV_per_atom": 19, "magnetic_order": "ferromagnetic"}, "notes_on_the_results": {"notes": ["Every transition is moved up by 0.30 eV, which makes the least direct gap 1.32 eV, as in HSE06. The band gap in HSE06 is 1.24 eV, and without phonons nothing is absorbed between the two.", "The transition across r²SCAN+U's least direct gap, at a point near k = (0.01, 0, 0.33), is forbidden or nearly so: its Kane energy 2|p|²/m is under 0.01 eV. The first transition at that point whose mean Kane energy is 1 eV or more lies 2.75 eV higher.", "Direct absorption that is under 1 per μm, but can still matter in a thick piece, begins at the least direct gap of 1.32 eV.", "The polarisations' onsets lie close together: their spread, from where one reaches 1 per μm to where all do, is 0.04 eV.", "Up to 8 eV, the mean ε₂, smoothed, has peaks of 2.6 at 1.9 eV and 4.6 at 5.0 eV.", "Light of 589 nm lies above the direct gap, so the index there is the real part of a complex one, which we haven't tested and which can change fast with the wavelength. The mean index doesn't rise from 656 nm to 486, where it is 2.77 and 2.22, so it has no Abbe number.", "Sunlight (AM1.5G) offers 38.2 mA/cm² above the band gap of 1.24 eV, of which a film 500 nm thick on a mirror, with no reflection at its front, absorbs 14.1 by direct transitions. With only the radiative loss of a perfect absorber with that gap, a film's efficiency would be 11.9%.", "HSE06 can hold up moments and open a false gap in a compound of a 4d or 5d metal that is really a metal, as many ruthenates and molybdates are."]}, "run_times": {"this_property": ["HSE06 single point with band energies (20 atoms, 24 k-points, bands at 6 k-points, spin-polarised): 70 s on 16 vCPUs (AMD EPYC).", "PBEsol+U single point, 2 runs (20 atoms, 8 k-points, spin-polarised): 17 to 19 s each on 4 vCPUs (AMD EPYC).", "PBEsol+U search for the lowest filling of the orbitals (20 atoms, 8 k-points, spin-polarised, light settings): 3.4 min on 4 vCPUs (AMD EPYC).", "HSE06 single point with band energies (20 atoms, 24 k-points, bands at 6 k-points, spin-polarised): 8.3 min on 16 vCPUs (AMD EPYC).", "r²SCAN+U single point with independent-particle optics, 2 runs (20 atoms, 120 k-points, spin-polarised): 78 s (1 k-point for the optics, 81 empty bands) and 27 min (120 empty bands) on 16 vCPUs (AMD EPYC).", "Together these used 10 vCPU-hours."]}}